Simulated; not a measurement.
{"formula": "NH6AsO4", "space_group": "I-42d", "property": "relaxed structure and ground state", "method": {"name": "PBEsol", "program": "dft", "in_general": "The crystal is relaxed with density functional theory in a plane-wave PAW code, using PBEsol, a GGA functional, with spin. DFT starts from a learned potential's guess (PET-MAD or PET-OMat) where that lies near the starting structure, and from the starting structure too where the guess goes far. A few collinear magnetic orders are tried wherever a moment survives, and the relaxation keeps the starting symmetry unless such an order lowers it. All this is at 0 K, for perfectly ordered crystals, without zero-point energy, spin–orbit coupling, a Hubbard U or long-range dispersion forces.", "caveats": ["In the real crystal, the H of each of the shortest hydrogen bonds lies in one of two places at random. Here it lies midway between them."]}, "values": {"volume_Å3_per_atom": 9.53, "density_g_per_cm3": 2.31, "formation_energy_eV_per_atom": -0.983, "band_gap_eV": 4.39, "least_direct_gap_eV": 4.48, "magnetic_order": "none"}, "structure": {"cell": {"a": 7.488, "c": 8.155}, "sites": [["N", "4a", 0, 0, 0], ["H", "8d", 0.341, 0.25, 0.125], ["H", "16e", 0.0198, 0.614, 0.3221], ["As", "4b", 0, 0, 0.5], ["O", "16e", 0.0892, 0.6664, 0.8662]], "relaxed_in": "PBEsol", "starting_structure": "a calculated one from the Materials Project", "before_relaxation": {"space_group": "I-42d", "cell": {"a": 7.633, "c": 8.01}, "sites": [["N", "4a", 0, 0, 0], ["H", "8d", 0.3428, 0.25, 0.125], ["H", "16e", 0.0155, 0.6114, 0.323], ["As", "4b", 0, 0, 0.5], ["O", "16e", 0.0913, 0.6644, 0.8693]]}}, "notes_on_the_results": {"notes": ["Relaxed NH₆AsO₄: space group I-42d, 24 atoms in the primitive cell, 9.53 Å³ per atom, 2.31 g/cm³", "Neighbours: N has 4 H at 1.05 Å. H1 has 2 O at 1.21 Å (175° apart). H2 has 1 N at 1.05 Å, and faces 1 O at 1.80 Å (N–H···O 161°). As has 4 O at 1.70 Å [AsO₄ tetrahedron]. O has 1 H at 1.21 Å and 1 As at 1.70 Å.", "Formation energy: −0.983 eV per atom, from N₂ molecules, H₂ molecules, grey As (space group R-3m) and O₂ molecules.", "Magnetism: no moments survive from a start with parallel spins.", "Band gap (PBEsol): 4.39 eV, indirect, from a point near k = (0.39, 0.39, 0) to Γ. The least direct gap is 4.48 eV, at Γ. Here k is in the reciprocal axes of the conventional cell."]}, "run_times": {"this_calculation": ["PBEsol single point (24 atoms, 45 k-points, spin-polarised): 9 s on 4 vCPUs (AMD EPYC).", "PBEsol relaxation (24 atoms, 45 k-points, 13 steps): 29 s on 4 vCPUs (AMD EPYC).", "PBEsol relaxation (24 atoms, 192 k-points, 2 steps): 8 s on 16 vCPUs (AMD EPYC).", "PBEsol single point with band energies, 2 runs (24 atoms, 45 k-points): 6 s (bands at 10 k-points) and 8 s (bands at 35 k-points) on 4 vCPUs (AMD EPYC).", "Together these used 5.6 vCPU-minutes."]}}